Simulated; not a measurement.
{"formula": "ZnGeAsP", "space_group": "Cc", "property": "point defect", "of": {"defect": "Sb on Ge's site"}, "method": {"name": "HSE06 supercell at one k-point, with the atoms held where r²SCAN left them after a search in PBEsol, and corrected for its size", "program": "VASP 6.6.1, with our DFT code for the band gap and the permittivities, and pydefect 0.10.1 for the correction"}, "notes": ["Charges from +1 to −3 were calculated, in a supercell of 48 atoms whose images lie 10.3 Å apart. There, at one mean-value k-point, away from Γ, VASP relaxed 19 defect structures with PBEsol, and then, with r²SCAN, the best at each charge that the defect held. A relaxation stops, often at its first step in the second functional, once it is predicted to gain under 4 meV more in the first or 8 meV in the second, and that gain is counted. One that runs out of steps may have up to 50 meV left. The size correction (after Kumagai and Oba) uses a static permittivity of 13.3 to 13.7 by axis.", "Only the nearest neighbours are listed, so longer bonds may be left out.", "The remaining notes are on the crystal's structure and ground state.", "The gap in r²SCAN is typically 20 to 30% too narrow, by our tests."], "caution": "Some of these results are doubtful; see the notes after them.", "structure": {"cell": {"a": 7.87, "b": 7.863, "c": 6.72, "beta": 125.5}, "sites": [["Zn", "4a", 0, 0.1345, 0], ["Ge", "4a", 0.0136, 0.3798, 0.5001], ["As", "4a", 0.1341, 0.1245, 0.7501], ["P", "4a", 0.1317, 0.3781, 0.2505]], "relaxed_in": "r²SCAN", "starting_structure": "a calculated one from the Open Quantum Materials Database"}, "values": {"host_band_gap_eV": 1.61, "stable_charges": [1, 0, -1], "transition_levels": [{"charges": "+1/0", "above_valence_band_eV": 1.39, "below_conduction_band_eV": 0.21}, {"charges": "0/-1", "above_valence_band_eV": 1.58, "below_conduction_band_eV": 0.03}]}, "ground_state": {"method": "r²SCAN", "program": "our DFT code", "energy_above_hull_meV_per_atom": 3, "magnetic_order": "none"}, "notes_on_the_results": {"notes": ["VASP then ran HSE06 on three of the defect's structures and on the perfect cell, with the atoms held. Those are the states that were stable in r²SCAN or might become so, and the hybrid hasn't tested any other charge. The valence-band top is the perfect cell's highest level, moved by r²SCAN's step from its k-point to the true top, and the gap of 1.6 eV is HSE06's by our DFT code.", "As the Fermi level rises through the gap, the defect's charge goes from +1 to 0, then −1. (+1/0) lies 1.39 eV above the valence-band top and 0.21 eV below the conduction-band bottom. (0/−1) lies 1.58 eV above the valence-band top and 0.03 eV below the conduction-band bottom.", "Counting from the valence-band top, the study from r²SCAN's energies, in the same gap, has (+1/0) at 1.24 eV; (0/−1) at 1.52 eV.", "At a charge of +1, it has 2 P at 2.50 Å and 2 As at 2.59 Å, where Ge had 2 P at 2.34 Å and 2 As at 2.43 Å. At a charge of 0, with one unpaired electron and 75% of the atoms' spin on one As, two P and one Sb, it has 2 P at 2.55 to 2.59 Å and 2 As at 2.64 Å, where Ge had 2 P at 2.34 Å and 2 As at 2.43 Å. At a charge of −1, it has 2 P at 2.55 to 2.58 Å and 2 As at 2.62 to 2.94 Å, where Ge had 2 P at 2.34 Å and 2 As at 2.43 Å, and lies 0.8 Å off the site.", "The charge 0 is stable by only 0.10 eV, which is within this method's error, so it may not be stable at all. The level (0/−1) lies so near the conduction-band bottom that the charge −1 may not be stable."], "on_the_method": {"known_error": "Twenty donors' levels were 0.13 eV from measured ones on average, but the eight deeper than 0.1 eV were 0.3 off and the worst 1.2."}}, "run_times": {"this_property": ["Our DFT code, r²SCAN single point (8 atoms, 60 k-points): 8 s on 4 vCPUs (AMD EPYC).", "Our DFT code, HSE06 single point with band energies (8 atoms, 100 k-points, bands at 3 k-points): 98 s on 16 vCPUs (AMD EPYC).", "Our DFT code, r²SCAN single point with band energies (8 atoms, 128 k-points, bands at 4 k-points): 13 s on 4 vCPUs (AMD EPYC).", "Our DFT code, r²SCAN DFPT Γ-point phonons, permittivity and Born charges with their ground state (8 atoms, 128 k-points, 432-point k-mesh for the density and further k-points of its own for the field's response): 1.7 min on 16 vCPUs (AMD EPYC).", "pydefect, finite-size charge corrections, 26 runs: 2 to 4 s each on 4 vCPUs, summing to 67 s.", "Its runs, timed or not, include those on the perfect crystal, and the semilocal search for the defect's structures."]}}